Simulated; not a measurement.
{"material": "amorphous Si₁₅Sb₉Te₇₆", "family": "selector and phase-change alloys", "design": {"base": "Te", "second": "Si", "second_percent": 15, "third": "Sb", "third_percent": 9, "fourth": null, "fourth_percent": 0}, "nominal_atomic_percent": {"Sb": 9.0, "Si": 15.0, "Te": 76.0}, "method": "One cell of this glass, which learned potentials quenched from the melt and DFT then relaxed. One cell's values scatter about the glass's. The melts were cooled under a load, which was chosen to bring six trial glasses near their measured densities. So fast a quench leaves more disorder than a real glass has, and the composition may really crystallise or unmix. VASP then calculated the cells in r²SCAN+rVV10 at one k-point, without spin. A learned potential proposes how the ions follow a strain or a field, and directions in which it slides are pinned. That can leave one cell's modulus a fifth too high. The moduli are Voigt's averages, an upper bound. Neighbours are counted within 0.4 Å of the sum of their covalent radii but not across four-membered rings, and their means are over the atoms. The mean bond length averages each kind of bond's median. The formation energy is from the elements' crystals and molecules, with no correction. The electrons' responses are plain r²SCAN's. The spectrum is of independent electrons on a finer mesh, with the empty bands raised by HSE06's shift. Tauc's line is fitted where α is 100,000 to 400,000 per cm. The index is at 1550 nm, from that spectrum alone. The index leaves out the defects' absorption, below the Tauc gap or under 0.25 eV in r²SCAN. A nearly gapless cell's index can be a fifth from the others'.", "check_against_measurements": {"summary": "Against measurements on chalcogenide films and glasses, this method's mean error, and its root-mean-square error in a change, were: density 3% low and 4% (32 cases, and 1 with no value); Young's modulus 14% low and 20% (32 cases); index 7% high and 11% (18 cases); dielectric constant κ 4% high and 24% (8 cases, and 2 with no value); Tauc gap 22% low and 29% (27 cases). Over amorphous materials of all sorts, they were 1% high and 2% for 50 bond lengths, and 1% high and 13% for 53 coordination numbers. Between like materials the Tauc gap did no better than predicting no change. There were too few cases to judge dielectric constant κ. No formation energy or thermal conductivity was compared.", "properties": {"density": {"bar": "met", "least_change_taken_as_resolved": "10%"}, "Young's modulus": {"bar": "missed, with an error in a change of 20%, against a bar of 13% and 44% for predicting no change", "least_change_taken_as_resolved": "22%"}, "refractive index": {"bar": "missed, with an error in a change of 11%, against a bar of 3.5% and 22% for predicting no change", "least_change_taken_as_resolved": "13%"}, "mean bond length": {"bar": "missed, with an error in a change of 2.7% among films, against a bar of 2% and 22% for predicting no change", "least_change_taken_as_resolved": "4%"}, "mean coordination number": {"bar": "missed, with an error in a change of 13% (15% among films), against a bar of 10% and 69% for predicting no change", "least_change_taken_as_resolved": "17%"}}, "failed": {"Tauc gap, between like materials": "an error in a change of 29%, against a bar of 9% and 24% for predicting no change"}}, "atoms_in_the_cell": {"Sb": 8, "Si": 15, "Te": 74}, "density_g_per_cm3": 5.123, "youngs_modulus_gpa": 17.275, "mean_coordination": 2.474, "mean_bond_length_angstrom": 2.688, "formation_energy_ev_per_atom": 0.035, "static_dielectric_constant": 22.229, "refractive_index": 3.796, "tauc_gap_ev": 0.847, "bulk_modulus_gpa": 13.946, "shear_modulus_gpa": 6.677, "electronic_dielectric_constant": 13.374, "hse06_gap_between_levels_at_gamma_ev": 1.183, "failures": [], "structure_from_the_learned_potential": {"cubic_cell_side_angstrom": 15.042, "positions_angstrom": {"Sb": [[7.026, 8.209, 14.078], [0.797, 14.302, 2.224], [5.423, 8.954, 6.123], [4.064, 13.86, 11.419], [7.787, 10.804, 8.974], [2.095, 6.75, 6.723], [15.029, 4.247, 1.427], [5.428, 4.45, 5.296]], "Si": [[12.573, 6.14, 3.813], [12.411, 4.957, 6.805], [12.08, 15.031, 1.584], [5.072, 11.275, 2.461], [12.563, 0.399, 9.638], [3.158, 0.823, 0.016], [1.158, 3.35, 13.023], [12.256, 12.901, 2.487], [11.878, 12.165, 14.259], [12.125, 11.802, 10.753], [2.954, 3.107, 9.909], [8.914, 5.335, 1.058], [1.528, 10.26, 7.638], [4.3, 10.628, 13.945], [6.498, 13.527, 4.255]], "Te": [[9.831, 7.466, 11.029], [9.731, 0.801, 1.999], [0.982, 5.453, 11.673], [3.188, 12.077, 8.319], [3.865, 5.145, 11.119], [14.057, 10.907, 13.829], [10.59, 11.48, 1.277], [10.743, 6.357, 5.526], [14.473, 11.831, 2.026], [2.212, 9.294, 5.387], [13.209, 9.251, 6.229], [3.706, 0.601, 2.46], [9.473, 1.611, 14.159], [12.666, 2.579, 10.922], [12.234, 4.335, 2.141], [4.118, 8.135, 13.601], [1.66, 1.479, 11.4], [14.459, 11.546, 7.228], [11.821, 8.558, 8.523], [6.236, 2.025, 2.496], [9.545, 7.61, 1.861], [6.806, 2.625, 14.312], [13.86, 1.166, 2.927], [3.8, 7.368, 1.734], [10.188, 5.001, 13.932], [11.376, 2.642, 6.741], [7.007, 13.382, 8.128], [10.923, 11.964, 8.574], [10.242, 11.131, 5.174], [3.014, 3.374, 14.774], [4.652, 1.997, 8.413], [10.232, 7.853, 13.878], [1.051, 14.664, 14.479], [12.102, 13.257, 4.932], [0.553, 6.678, 0.08], [7.09, 7.843, 11.263], [8.243, 9.102, 6.679], [8.644, 13.435, 5.541], [5.092, 14.684, 13.929], [6.945, 12.876, 1.88], [1.12, 3.917, 8.358], [12.767, 5.948, 9.106], [6.496, 1.731, 10.547], [4.931, 6.334, 7.436], [13.498, 0.865, 7.334], [6.145, 0.845, 5.11], [7.909, 3.164, 6.947], [4.567, 11.999, 4.858], [6.842, 4.47, 10.941], [6.499, 5.291, 0.24], [2.926, 11.352, 11.998], [0.563, 8.122, 2.439], [12.852, 8.367, 2.651], [3.076, 11.437, 0.977], [3.093, 5.599, 3.855], [9.862, 2.374, 10.99], [1.158, 14.281, 8.174], [2.413, 2.73, 6.107], [12.416, 14.71, 14.152], [13.44, 9.736, 11.301], [14.456, 5.267, 5.288], [1.944, 15.024, 5.663], [13.884, 13.668, 10.885], [10.236, 11.805, 12.432], [8.833, 3.835, 3.175], [10.119, 14.834, 9.59], [7.31, 6.081, 4.056], [6.756, 13.165, 11.024], [1.432, 8.27, 9.136], [6.751, 11.149, 13.901], [6.023, 8.909, 2.481], [8.207, 5.31, 8.541], [13.959, 3.116, 14.131], [4.988, 9.763, 8.823]]}}, "structure_relaxed_by_dft": {"cubic_cell_side_angstrom": 15.201, "positions_angstrom": {"Sb": [[7.091, 8.202, 14.17], [0.789, 14.557, 2.319], [5.582, 9.07, 6.489], [3.901, 13.944, 11.641], [8.101, 11.098, 9.24], [2.137, 6.777, 6.85], [0.007, 4.283, 1.449], [5.37, 4.535, 5.209]], "Si": [[12.736, 6.291, 3.735], [12.405, 5.073, 6.751], [12.154, 0.005, 1.667], [5.151, 11.352, 2.497], [12.793, 0.188, 9.841], [3.205, 0.875, 0.065], [1.2, 3.398, 13.119], [12.369, 13.047, 2.52], [11.96, 12.365, 14.466], [12.076, 11.883, 10.982], [3.0, 3.039, 9.844], [8.884, 5.428, 1.001], [1.538, 10.267, 7.733], [4.3, 10.685, 14.195], [6.609, 13.689, 4.219]], "Te": [[9.852, 8.383, 11.122], [9.822, 0.913, 1.99], [1.094, 5.546, 11.855], [3.239, 12.038, 8.444], [3.831, 5.127, 11.066], [13.99, 10.927, 13.956], [10.684, 11.646, 1.316], [10.855, 6.564, 5.417], [14.63, 12.082, 1.963], [2.378, 9.303, 5.531], [13.323, 9.314, 6.267], [3.66, 0.81, 2.567], [9.698, 1.828, 14.214], [13.061, 2.444, 10.973], [12.41, 4.671, 1.861], [4.046, 8.175, 13.907], [1.578, 1.547, 11.43], [14.661, 11.564, 7.179], [11.985, 8.453, 8.576], [6.145, 2.466, 2.741], [9.602, 7.672, 1.819], [7.027, 2.493, 14.26], [13.942, 1.213, 2.991], [3.885, 7.368, 1.601], [10.077, 5.304, 13.921], [11.445, 2.713, 6.931], [7.064, 13.549, 8.225], [10.992, 12.162, 8.731], [10.268, 11.191, 5.297], [3.122, 3.383, 14.784], [4.794, 1.825, 8.532], [10.186, 8.175, 14.012], [1.053, 14.928, 14.726], [12.191, 13.211, 4.984], [0.63, 6.727, 0.132], [7.087, 7.874, 11.326], [8.391, 9.166, 7.114], [8.697, 13.514, 5.612], [5.049, 14.758, 14.117], [7.002, 12.99, 1.841], [1.245, 3.537, 8.036], [12.94, 5.901, 9.08], [6.618, 1.748, 10.611], [4.962, 6.409, 7.534], [13.737, 0.371, 7.488], [6.374, 0.88, 5.075], [8.678, 3.275, 7.057], [4.681, 12.173, 4.854], [6.963, 4.509, 10.98], [6.437, 5.023, 0.357], [2.92, 11.351, 12.237], [0.662, 8.186, 2.489], [13.149, 8.599, 2.772], [3.116, 11.539, 1.054], [3.095, 5.618, 3.952], [10.272, 2.523, 11.113], [1.072, 14.645, 8.286], [2.284, 2.633, 5.616], [12.631, 14.858, 14.409], [13.185, 9.677, 11.486], [14.483, 5.254, 5.27], [2.35, 14.99, 5.915], [13.995, 13.574, 11.152], [10.22, 12.185, 12.682], [8.969, 3.923, 3.158], [10.285, 15.072, 9.767], [7.37, 6.155, 4.061], [6.626, 13.513, 11.087], [1.323, 8.289, 9.226], [6.797, 11.079, 14.122], [6.024, 8.939, 2.558], [8.322, 5.428, 8.638], [14.159, 3.191, 14.255], [5.041, 10.011, 9.147]]}}, "run_times": ["melt and quench on a learned NEP in LAMMPS, and an anneal on PET-MAD-S 1.6, 6 runs (97 to 102 atoms): 750 to 1,204 s each on 4 vCPUs (AMD EPYC, Intel Xeon).", "r²SCAN+rVV10 relaxation in VASP, 6 runs (97 to 102 atoms): 770 to 3,952 s each on 16 vCPUs (AMD EPYC, Intel Xeon).", "r²SCAN response to a field in VASP, 2 runs (97 to 98 atoms): 4,866 to 8,885 s each on 16 vCPUs (AMD EPYC).", "r²SCAN+rVV10 force constants in VASP, 2 runs (97 to 98 atoms): 674 to 853 s each on 16 vCPUs (AMD EPYC).", "r²SCAN+rVV10 elastic constants in VASP, 6 runs (97 to 102 atoms): 988 to 1,334 s each on 16 vCPUs (AMD EPYC, Intel Xeon).", "HSE06 levels in VASP, 4 runs (97 to 102 atoms): 152 to 244 s each on 16 vCPUs (AMD EPYC, Intel Xeon).", "r²SCAN optical spectrum in VASP, 4 runs (97 to 102 atoms): 471 to 1,126 s each on 16 vCPUs (AMD EPYC, Intel Xeon).", "r²SCAN response to a field in VASP, with no result, 2 runs: 110 to 133 s each on 16 vCPUs (AMD EPYC)."]}